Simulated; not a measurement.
{"formula": "AgCuGaF6", "space_group": "C2/c", "property": "dielectric response", "method": {"name": "r²SCAN finite displacements for the vibrations and the Born charges, by forces and Berry phases, and HSE06 perturbation theory for the electronic permittivity, at 0 K, in its magnetic order", "program": "dft", "known_error": "In our tests of this method on magnetic insulators in which HSE06 gave a value, most of them with a U, the electronic permittivity was typically 5% from the measured one (12 crystals, whose mean errors reached 10%), and the static one typically 7% (15, many measured at room temperature, whose mean errors reached 21%)."}, "notes": ["Perturbation theory here doesn't take r²SCAN with spin, so the electronic permittivity is HSE06's, on the same structure.", "The indices and the reflectance, at normal incidence, hold well below the gap and above the vibrations, and the polarisability is by Clausius and Mossotti's relation. A single permittivity is a mean over directions, and the single index and the reflectance follow from the mean electronic permittivity. The principal indices are listed lowest first, and the birefringence is their spread.", "Tensors have x along a and y in the plane of a and b, and a Born tensor is that of the atom at its site's listed position, with a row for each direction of the field. An element's sites are numbered in the structure's order.", "The listed frequencies are harmonic, at Γ and transverse, with each degenerate set given once. Stability away from Γ wasn't calculated.", "The remaining notes are on the crystal's structure and ground state.", "r²SCAN can choose the wrong magnetic order, or give one to a crystal that really has none."], "caution": "Some of these results are doubtful; see the notes after them.", "structure": {"cell": {"a": 5.409, "b": 8.794, "c": 10.287, "beta": 91.47}, "sites": [["Ag", "4a", 0, 0, 0], ["Cu", "4e", 0, 0.3309, 0.25], ["Ga", "4e", 0, 0.6686, 0.25], ["F", "8f", 0.1244, 0.4998, 0.8519], ["F", "8f", 0.151, 0.193, 0.8623], ["F", "8f", 0.1947, 0.1785, 0.3428]], "relaxed_in": "r²SCAN", "starting_structure": "a calculated one from the Alexandria database"}, "values": {"static_permittivity": 6.49, "electronic_permittivity": 2.28, "ionic_permittivity": 4.21, "refractive_index": 1.51, "principal_refractive_indices": [1.481, 1.516, 1.536], "birefringence": 0.055, "reflectance_below_the_gap": 0.041, "electronic_polarisability_Å3_per_formula_unit": 8.75, "static_permittivity_tensor": [[8.16, 0, -0.19], [0, 5.92, 0], [-0.19, 0, 5.41]], "electronic_permittivity_tensor": [[2.28, 0, 0.04], [0, 2.36, 0], [0.04, 0, 2.21]], "born_charges_e": [{"site": "Ag", "mean": 1.37, "tensor": [[1.21, -0.01, -0.04], [0.12, 1.39, -0.06], [-0.04, -0.16, 1.51]]}, {"site": "Cu", "mean": 2.03, "tensor": [[2.11, 0, 0.08], [0, 2.4, 0], [0.09, 0, 1.59]]}, {"site": "Ga", "mean": 3.02, "tensor": [[3.27, 0, -0.15], [0, 3.3, 0], [0.07, 0, 2.48]]}, {"site": "F1", "mean": -1.04, "tensor": [[-0.83, 0, -0.22], [-0.02, -1.4, 0.02], [-0.26, 0.15, -0.88]]}, {"site": "F2", "mean": -1.09, "tensor": [[-1.11, 0.08, 0.11], [0.1, -1.13, 0.33], [0.07, 0.36, -1.04]]}, {"site": "F3", "mean": -1.08, "tensor": [[-1.36, 0.25, 0.16], [0.3, -1.02, 0.28], [0.13, 0.28, -0.87]]}], "infrared_active_frequencies_cm-1": [69, 72, 75, 89, 90, 105, 111, 127, 136, 176, 189, 196, 207, 234, 257, 275, 285, 292, 354, 356, 412, 421, 441, 443, 491, 512, 541], "permittivity_that_each_adds": [0.0, 0.31, 0.66, 0.35, 0.06, 0.09, 0.07, 0.54, 0.02, 0.47, 0.16, 0.04, 0.0, 0.1, 0.13, 0.03, 0.0, 0.33, 0.01, 0.0, 0.3, 0.17, 0.16, 0.09, 0.01, 0.07, 0.04], "other_optical_frequencies_cm-1": [46, 48, 69, 107, 125, 140, 178, 192, 195, 205, 240, 258, 266, 284, 292, 344, 346, 412, 419, 443, 466, 487, 536, 537], "highest_polar_longitudinal_frequency_cm-1": 576}, "ground_state": {"method": "r²SCAN", "program": "dft", "energy_above_hull_meV_per_atom": 34, "magnetic_order": "antiferromagnetic", "kind_of_order_is_decided_in_this_method": false}, "notes_on_the_results": {"notes": ["Of the 4.21 that the ions add to the mean permittivity, 0.66 comes from the vibration at 75 cm⁻¹ (kinetic energy 51% Ag and 45% F), 0.54 from that at 127 cm⁻¹ (45% Cu, 37% F and 15% Ga) and 0.47 from that at 176 cm⁻¹ (74% F and 21% Cu). The lowest vibration that adds 0.1 or more is at 72 cm⁻¹ (79% Ag and 16% F), and adds 0.31. The polar vibrations' mean frequency, weighted by what each adds and taken over inverse squares, is 116 cm⁻¹.", "The lowest optical vibration's kinetic energy is 44% F, 28% Cu and 28% Ga, and the highest one's 92% F.", "Where the gap without exact exchange is narrow or closed, as it is here, HSE06's electronic permittivity can be far off.", "Whether it has a gap depends on its magnetic state, since it is a metal in at least one other that was tried.", "The structure's symmetry forbids piezoelectricity.", "For comparison, the crystal was relaxed again and calculated wholly in PBEsol, with a U of 7 eV on Cu. Its volume there is 0.3% larger. Its gap on the k-mesh is then 1.04 eV. That gives a mean electronic permittivity of 2.85 and a static one of 7.22, with the lowest vibration at 41 cm⁻¹. That relaxation, and any run in PBEsol with phonons or Berry phases, count in this record's times, but not in its values.", "The remaining notes are on the crystal's structure and ground state.", "The crystal's relaxation began in space group P-31c with 18 atoms in the primitive cell, and didn't keep that symmetry.", "The magnetic order is undecided, since the lowest states are too close to rank with confidence.", "The gap depends on the order: in r²SCAN and on the same k-points, another state, with a net moment of 1.0 μB per formula unit, has a gap that is 0.08 eV narrower.", "Against the structure on which the magnetic orders were first compared, the lowest one's relaxation strains the crystal by up to 4.0% and shifts atoms by up to 0.14 Å.", "Without a U, the gap in r²SCAN of a compound with moments on an open d shell can be several times too narrow."]}, "run_times": {"this_property": ["r²SCAN finite-difference Γ-point phonons with their ground state (18 atoms, 108 k-points, spin-polarised): 13 min on 16 vCPUs (AMD EPYC).", "r²SCAN single point with Berry-phase polarisation, 30 runs (18 atoms, 196 k-points, spin-polarised): 21 to 49 s each on 16 vCPUs, summing to 19 min.", "HSE06 single point (18 atoms, 32 k-points, spin-polarised): 67 s on 16 vCPUs (AMD EPYC).", "HSE06 DFPT permittivity and Born charges with their ground state (18 atoms, 32 k-points, further k-points of its own for the field's response, spin-polarised): 6.0 min on 32 vCPUs (AMD EPYC).", "PBEsol+U single point, 2 runs (36 atoms, 24 k-points, spin-polarised): 43 to 50 s each on 4 vCPUs (AMD EPYC).", "PBEsol+U single point, 2 runs (spin-polarised): 23 s (18 atoms, 180 k-points) and 64 s (36 atoms, 90 k-points) on 16 vCPUs (AMD EPYC).", "PBEsol+U search for the lowest filling of the orbitals (36 atoms, 6 k-points, spin-polarised, light settings): 97 s on 4 vCPUs (AMD EPYC).", "PBEsol+U relaxation (36 atoms, 24 k-points, spin-polarised, 7 steps): 49 s on 16 vCPUs (AMD EPYC).", "PBEsol+U single point with band energies, 2 runs (18 atoms, 180 k-points, spin-polarised): 28 s (bands at 48 k-points) and 43 s (bands at 95 k-points) on 16 vCPUs (AMD EPYC).", "PBEsol+U DFPT Γ-point phonons, permittivity and Born charges with their ground state (18 atoms, 108 k-points, further k-points of its own for the field's response, spin-polarised): 4.3 min on 16 vCPUs (AMD EPYC).", "Together these used 14 vCPU-hours."]}}